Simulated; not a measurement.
{"formula": "YTaCo2Sb2", "space_group": "Pmn2_1", "property": "spin–orbit splittings at the band edges", "method": {"name": "r²SCAN with spin–orbit coupling", "program": "dft", "known_error": "In our tests on 11 semiconductors with no atom heavier than tellurium, r²SCAN's split-off energies were typically 5% under the measured ones (in Carrier and Wei, arXiv:cond-mat/0403409), while its gaps are usually too narrow, and its spin splittings have had only one test against measurement (Sakano et al., arXiv:1205.3005)."}, "notes": ["The bands, and so the gap, were made self-consistent with spin–orbit coupling, with no atom moved.", "Coordinates of k are in the reciprocal axes of the conventional cell.", "The remaining notes are on the crystal's structure and ground state.", "r²SCAN puts the magnetic metals Cr, Fe and Co too low in energy beside many of their compounds, so one that has been made can seem unstable, most of all where that element is among its competing phases."], "caution": "The crystal's structure or ground state is in some doubt; see the notes after the results.", "structure": {"cell": {"a": 4.288, "b": 8.696, "c": 6.112}, "sites": [["Y", "2a", 0, 0.121, 0], ["Ta", "2a", 0, 0.6199, 0.0133], ["Co", "2a", 0, 0.3911, 0.2719], ["Co", "2a", 0, 0.8445, 0.2309], ["Sb", "2a", 0, 0.1381, 0.4995], ["Sb", "2a", 0, 0.6217, 0.5173]], "relaxed_in": "r²SCAN", "starting_structure": "a calculated one from the Open Quantum Materials Database"}, "values": {"r²SCAN_gap_without_the_coupling_eV": 1.05, "r²SCAN_gap_with_the_coupling_eV": 1.02, "valence_top_at": "near k = (0.03, 0, 0.49)", "conduction_bottom_at": "near k = (0.47, 0, 0.01)", "valence_spin_splitting_meV": 2, "conduction_spin_splitting_meV": 13, "conduction_spin_splitting_coefficient_α_eV_Å": 0.15}, "ground_state": {"method": "r²SCAN", "program": "dft", "energy_above_hull_meV_per_atom": 86, "magnetic_order": "none"}, "notes_on_the_results": {"notes": ["Without the coupling, neither edge is a threefold level that lies clear of the other bands, so no split-off energy is given.", "Spins at the valence edge: the band's two branches lie 2.1 meV apart. The edge lies 0.043 Å⁻¹ from the zone-boundary point k = (0, 0, 0.5), where time reversal makes them meet, and 2.9 meV higher than the band there. That is more than the splitting, so the edge has been moved by something else, and no linear coefficient describes it.", "Spins at the conduction edge: the band's two branches lie 13 meV apart. The edge lies 0.041 Å⁻¹ from the zone-boundary point k = (0.5, 0, 0), where time reversal makes them meet, and 2.1 meV lower than the band there. Near that point they part by 2αk, with a linear coefficient α of 0.15 eV Å along [1 0 0], 0.08 along [0 0 1], and next to nothing at right angles to both. The spins keep mostly to one axis, along [0 1 0]. Their component along it makes up 100% of their squared length, with each direction of k weighted by its splitting squared. But the spin–orbit field that splits the branches keeps less to one axis than the spins do, since they follow it more fully along some axes than along others. The field's share, which is the largest α² over the sum of α² along α's three principal axes, is 79%, and counts as the overall share. Rashba's pattern makes up 50% of the spins' squared length, with the same weights.", "The remaining notes are on the crystal's structure and ground state.", "Without spin–orbit coupling, a narrow gap in r²SCAN of a compound of Sb, Te, Hg or Tl can be too wide as well as too narrow."]}, "run_times": {"this_property": ["r²SCAN+SOC single point with band energies (12 atoms, 54 k-points, with a search for the band edges over many further k-points): 50 s on 16 vCPUs (AMD EPYC)."]}}